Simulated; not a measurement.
{"formula": "Fe5Co3", "space_group": "I4/mmm", "property": "magnetic ground state among collinear orders", "method": {"name": "r²SCAN", "program": "dft", "known_error": "On metals of V to Ni other than oxides and halides in our tests, it told rightly whether a magnet has a net moment or is an antiferromagnet in 82 of 96, made strong magnets' net moments 14% too large on average, and gave moments to 13 of 22 that have no magnetic order. Its competing phases and elements may have used any of our builds. Put on one zero, their energies agreed within 0.13 meV per atom in nine of ten, but about one magnetic run in fifty ended in another state."}, "notes": ["The moments are spins alone, and a site's is that within a sphere whose radius is about 0.4 of its atom's shortest bond.", "A label such as Fe1 counts that element's sites, in the structure's order.", "The polarisation is averaged over about 0.1 eV.", "Moments that are too large can reverse the polarisation's sign, as they do in iron.", "r²SCAN puts the magnetic metals Cr, Fe and Co too low in energy beside many of their compounds, so one that has been made can seem unstable, most of all where that element is among its competing phases.", "In our tests r²SCAN made most magnetic metals' net moments too large, a few by over half. A weak moment can be several times too large, and even a large one may not be real."], "caution": "Some of these results are doubtful; see the notes after them.", "values": {"magnetic_order": "ferromagnetic", "kind_of_order_is_decided_in_this_method": true, "net_moment_μB_per_formula_unit": 19.05, "magnetisation_T": 2.44, "site_moments_μB": {"Fe1": 2.56, "Fe2": 2.96, "Co1": 1.93, "Co2": 1.9}, "spin_polarisation_at_fermi_level_percent": 8, "list_of_orders": [{"order": "parallel spins", "energy_meV_per_magnetic_atom": 0}, {"order": "spins opposed in none of the Co2–Fe2 pairs at 2.45 Å, all of the Fe1–Fe2 pairs at 2.46 Å, none of the Co1–Fe2 pairs at 2.46 Å and none of the Co1–Co2 pairs at 2.83 Å", "energy_meV_per_magnetic_atom": 209}, {"order": "spins opposed in none of the Co2–Fe2 pairs at 2.45 Å, none of the Fe1–Fe2 pairs at 2.46 Å, all of the Co1–Fe2 pairs at 2.46 Å and all of the Co1–Co2 pairs at 2.83 Å", "energy_meV_per_magnetic_atom": 214}]}, "structure": {"cell": {"a": 4.007, "c": 11.352}, "sites": [["Fe", "2a", 0, 0, 0], ["Fe", "8g", 0, 0.5, 0.1254], ["Co", "2b", 0, 0, 0.5], ["Co", "4e", 0, 0, 0.2503]], "relaxed_in": "r²SCAN", "starting_structure": "a calculated one from the Alexandria database"}, "ground_state": {"method": "r²SCAN", "program": "dft", "energy_above_hull_meV_per_atom": 2}, "notes_on_the_results": {"notes": ["By their coarse meshes of k-points, the list's energies can be several meV off.", "This is the lowest state found from 36 collinear starts. The list's distances and energies, per Fe or Co atom, are from rougher runs with fewer k-points, on the structure relaxed from parallel spins. The list leaves out further states, from +219 up."]}}